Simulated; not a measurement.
{"formula": "YPt2Ge2", "space_group": "P4/nmm", "property": "surface energy and work function", "of": {"face": "(1 0 0)", "termination": "YPt2Ge2, with YPt2Ge2 at 2.14 Å beneath it as cut"}, "method": {"name": "r²SCAN on a slab", "program": "dft", "known_error": "In our r²SCAN tests, work functions were 0.2 eV too low on average and up to 0.7 (37 faces of 16 crystals), and five elements' mean surface energies within 21% of measurement; compounds' are untested."}, "notes": ["The surface stress is rough: in our test on one face of a metal, it went from 0.8 to 1.9 N/m with the mesh and the thickness.", "The cut breaks 14.0 Y–Ge (3.25 to 3.30 Å), 14.0 Y–Pt (3.28 to 3.29 Å), 9.3 Pt–Ge (2.49 to 2.52 Å) and 4.7 Pt–Pt (3.03 Å) bonds per nm², for the two new faces together.", "The slab is bare and stoichiometric. A learned potential (PET-OMat) chose its cut and starting positions, from which r²SCAN relaxed it. A reconstruction may have been missed, and no other thickness was tried.", "The values leave out spin–orbit coupling."], "structure": {"origin_choice": 2, "cell": {"a": 4.289, "c": 10.019}, "sites": [["Y", "2c", 0.25, 0.25, 0.2496], ["Pt", "2a", 0.75, 0.25, 0], ["Pt", "2c", 0.25, 0.25, 0.6258], ["Ge", "2b", 0.75, 0.25, 0.5], ["Ge", "2c", 0.25, 0.25, 0.8674]], "relaxed_in": "r²SCAN", "starting_structure": "a calculated one from the Open Quantum Materials Database", "slab": {"atoms": 30, "thickness_A": 12.9, "surface_cell": {"a": 4.29, "b": 10.02, "gamma": 90.0}}}, "values": {"surface_energy_J_per_m2": 1.08, "work_function_eV": 4.25, "tensile_surface_stress_averaged_over_directions_N_per_m": 2.4, "outer_atoms_move_out_from_slab_middle_A": {"Y": -0.34, "Pt": {"least": -0.39, "greatest": 0.02}, "Ge": {"least": 0.12, "greatest": 0.31}}}, "ground_state": {"method": "r²SCAN", "program": "dft", "energy_above_hull_meV_per_atom": 16, "magnetic_order": "none"}, "notes_on_the_results": {"notes": ["The remaining notes are on the crystal's structure and ground state.", "The crystal lies 16 meV per atom above another structure of this formula, one built by analogy with a form of LaPt₂Ge₂, in space group P2_1/c."]}, "run_times": {"this_property": ["The learned potential PET-OMat, first guess at the structure, which DFT may not use (10 atoms): 9 s on 4 vCPUs (AMD EPYC).", "The learned potential PET-OMat, screening and relaxations of candidate slabs, 3 runs (at most 112 atoms): from 33 s (1 face) to 3.6 min (13 faces) on 16 vCPUs (AMD EPYC), summing to 4.9 min.", "r²SCAN relaxation in a fixed cell, 4 runs (cell with vacuum): from 31 s (20 atoms, 81 k-points, 5 steps) to 3.5 min (50 atoms, 24 k-points, 7 steps) on 16 vCPUs (Intel Xeon), summing to 5.5 min.", "r²SCAN single point, 7 runs: from 11 s (10 atoms, 1,183 k-points) to 2.0 min (50 atoms, 45 k-points, cell with vacuum) on 16 vCPUs, summing to 5.2 min.", "Together these used 4.2 vCPU-hours.", "These runs were for 4 cuts of its faces together."]}}